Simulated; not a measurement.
{"formula": "Cu2CoSnS4", "space_group": "I-42m", "property": "phonon spectrum", "method": {"name": "harmonic phonons by finite displacements in r²SCAN", "program": "The DFT code for the forces and phonopy 4.13 for the interpolation, with our own scripts for the force constants and sums", "known_error": "In our tests of r²SCAN on magnetic insulators, mostly with a U, the highest optical frequency at Γ, without any longitudinal shift, was typically 1% from the measured one and at worst 35% (17 crystals), and the entropy, which lacks the spins' part, up to 22% too low (4)."}, "notes": ["The force constants are from frozen waves at 6 distinct wavevectors, on a superlattice that is at least 10 Å across.", "Its magnetic state has less symmetry than its space group, as has any distortion that comes with it, which can split modes, and where it makes two kinds of one named point, the softer is listed.", "The LO–TO splitting is from Born charges and ε∞ found by perturbation theory with PBEsol+U, on the crystal as relaxed in PBEsol+U, with a U of 3.32 eV on Co, so the longitudinal modes and the highest frequency are less sure than the rest.", "The optical frequencies at Γ are without the shift of the longitudinal modes.", "The sums over the modes are given whether or not the crystal survives to each temperature, and leave out anharmonicity, thermal expansion and the spins' part.", "An instability between the calculated wavevectors could be missed, as could a weak one to a uniform strain.", "The Debye temperature is that of a Debye spectrum with the same mean frequency, and can lie far from the usual one, which rests on the sound waves.", "The dispersion's lines are in the reciprocal axes of the conventional cell, and run from Γ up to the wave that doubles the primitive cell. A point with * is interpolated, which is least sure for the lowest branches, and can make a real mode imaginary. At ζ = 0 the longitudinal modes have their shift for that direction. The moments make some equivalent directions unlike. Each line is only one of those, and its indices don't say which.", "Wavevectors q are in the reciprocal axes of the conventional cell.", "The values leave out spin–orbit coupling.", "The remaining notes are on the crystal's structure and ground state.", "r²SCAN can choose the wrong magnetic order, or give one to a crystal that really has none."], "caution": "The crystal's structure or ground state is in some doubt; see the notes after the results.", "values": {"has_imaginary_modes": false, "highest_frequency_cm-1": 353, "optical_frequencies_at_gamma_cm-1": [82, 83, 89, 108, 109, 111, 158, 168, 168, 253, 253, 282, 288, 305, 306, 306, 312, 316, 329, 329, 343], "highest_longitudinal_frequency_at_gamma_cm-1": 345, "frequencies_at_zone_boundary_cm-1": {"q = (1/2, 1/2, 0)": [60, 61, 64, 67, 67, 79, 98, 104, 141, 158, 161, 170, 252, 256, 282, 288, 298, 299, 306, 317, 321, 324, 328, 353], "q = (1/2, 0, 1/2)": [64, 74, 78, 81, 93, 96, 109, 109, 128, 147, 157, 160, 267, 269, 279, 284, 290, 295, 303, 307, 317, 325, 348, 350], "q = (0, 0, 1)": [67, 67, 71, 71, 72, 94, 99, 99, 121, 134, 174, 174, 257, 257, 278, 281, 301, 301, 309, 317, 319, 326, 326, 349]}, "dispersion_cm-1": {"(ζ, 0, 0)": {"ζ = 0": [0, 0, 0, 82, 83, 89, 108, 109, 111, 158, 168, 169, 253, 258, 282, 288, 305, 306, 310, 312, 316, 329, 340, 343], "ζ = 1/4*": [42, 49, 68, 84, 89, 92, 95, 106, 115, 158, 163, 164, 259, 266, 278, 289, 300, 303, 303, 311, 313, 327, 345, 347], "ζ = 1/2*": [65, 76, 76, 78, 96, 102, 103, 108, 125, 151, 153, 162, 269, 272, 274, 283, 291, 298, 301, 308, 317, 325, 346, 351], "ζ = 3/4*": [66, 72, 75, 82, 82, 95, 101, 101, 127, 139, 165, 170, 261, 261, 279, 283, 292, 301, 302, 313, 319, 325, 341, 347], "ζ = 1": [67, 67, 71, 71, 72, 94, 99, 99, 121, 134, 174, 174, 257, 257, 278, 281, 301, 301, 309, 317, 319, 326, 326, 349]}, "(ζ, ζ, 0)": {"ζ = 0": [0, 0, 0, 82, 83, 89, 108, 109, 111, 158, 168, 169, 253, 258, 282, 288, 305, 306, 310, 312, 316, 329, 340, 343], "ζ = 1/8*": [24, 33, 55, 82, 88, 91, 100, 106, 115, 158, 164, 168, 254, 264, 280, 290, 300, 305, 308, 311, 314, 329, 340, 347], "ζ = 1/4*": [43, 63, 78, 82, 85, 95, 96, 102, 115, 157, 159, 168, 256, 270, 278, 292, 294, 298, 308, 309, 314, 329, 339, 351], "ζ = 3/8*": [56, 70, 71, 75, 78, 82, 89, 105, 134, 157, 161, 169, 256, 257, 285, 290, 293, 298, 307, 312, 316, 328, 333, 352], "ζ = 1/2": [60, 61, 64, 67, 67, 79, 98, 104, 141, 158, 161, 170, 252, 256, 282, 288, 298, 299, 306, 317, 321, 324, 328, 353]}, "(0, 0, ζ)": {"ζ = 0": [0, 0, 0, 82, 83, 89, 108, 109, 112, 158, 168, 168, 253, 253, 282, 288, 305, 306, 306, 316, 319, 329, 329, 345], "ζ = 1/4*": [22, 22, 36, 82, 82, 87, 107, 107, 110, 157, 169, 169, 254, 254, 282, 290, 305, 305, 305, 306, 328, 328, 328, 344], "ζ = 1/2*": [41, 42, 70, 80, 80, 81, 103, 103, 106, 152, 171, 171, 255, 255, 281, 290, 299, 303, 303, 307, 327, 327, 332, 344], "ζ = 3/4*": [57, 57, 75, 76, 76, 92, 100, 100, 107, 144, 173, 173, 256, 257, 281, 281, 302, 302, 308, 308, 326, 326, 327, 348], "ζ = 1": [67, 67, 71, 71, 72, 94, 99, 99, 121, 134, 174, 174, 257, 257, 278, 281, 301, 301, 309, 317, 319, 326, 326, 349]}}, "density_of_states": {"bin_width_cm-1": 20, "percent_of_modes": [0, 1, 3, 12, 13, 6, 3, 6, 6, 0, 0, 0, 4, 7, 12, 13, 7, 7]}, "mean_frequency_cm-1": 204, "mean_frequency_by_element_cm-1": {"Cu": 120, "Co": 175, "Sn": 138, "S": 269}, "debye_temperature_of_the_mean_frequency_K": 391, "widest_gap_cm-1": 78, "branch_groups": [{"branches": 12, "range_cm-1": [0, 174], "kinetic_energy_percent": {"Cu": 45, "Sn": 21, "Co": 18, "S": 16}}, {"branches": 12, "range_cm-1": [252, 353], "kinetic_energy_percent": {"S": 84}}], "zero_point_energy_meV_per_atom": 37.9, "vibrational_free_energy_meV_per_atom": {"50 K": 37, "100 K": 34, "200 K": 17, "298 K": -11, "600 K": -135, "1000 K": -360}, "vibrational_entropy_J_per_K_mol_atoms": {"50 K": 3.5, "100 K": 10.3, "200 K": 22.2, "298 K": 30.8, "600 K": 47.3, "1000 K": 59.9}, "isochoric_heat_capacity_J_per_K_mol_atoms": {"50 K": 6.6, "100 K": 13.4, "200 K": 20.4, "298 K": 22.6, "600 K": 24.3, "1000 K": 24.7}, "isochoric_specific_heat_at_298_K_J_per_g_K": 0.418, "mean_on_site_force_constant_N_per_m": {"Cu": 68, "Co": 133, "Sn": 195, "S": 149}, "rms_displacement_along_one_axis_at_298_K_Å": {"Cu": 0.12, "Co": 0.096, "Sn": 0.091, "S": 0.093}, "rms_displacement_along_one_axis_at_0_K_Å": {"Cu": 0.052, "Co": 0.046, "Sn": 0.038, "S": 0.05}, "rms_displacement_by_axis_at_298_K_Å": {"Cu": {"c": 0.121, "perpendicular to c": 0.119}, "Co": {"c": 0.095, "perpendicular to c": 0.096}, "Sn": {"c": 0.092, "perpendicular to c": 0.091}, "S": {"c": 0.091, "perpendicular to c": 0.095}}}, "measured": ["Measured: Debye temperature 276.4 K (stannite, ceramic, 97% dense, 300 K, from elastic constants, ultrasonic)."], "structure": {"cell": {"a": 5.382, "c": 10.712}, "sites": [["Cu", "4d", 0, 0.5, 0.25], ["Co", "2a", 0, 0, 0], ["Sn", "2b", 0, 0, 0.5], ["S", "8i", 0.2369, 0.2369, 0.1315]], "relaxed_in": "r²SCAN", "starting_structure": "a measured one from the Crystallography Open Database"}, "ground_state": {"method": "r²SCAN", "program": "dft", "energy_above_hull_meV_per_atom": 0, "magnetic_order": "antiferromagnetic"}, "notes_on_the_results": {"notes": ["The zone's boundary is listed only where a wave doubles the cell. The softest mode there has 77% of its kinetic energy on Cu and 23% on S, and moves the atoms mostly perpendicular to c. Cu moves furthest.", "The forces are those of its calculated antiferromagnetic order at 0 K.", "The remaining notes are on the crystal's structure and ground state.", "Without a U, the gap in r²SCAN of a compound with moments on an open d shell can be several times too narrow."]}, "run_times": {"this_property": ["r²SCAN single point, 114 runs (spin-polarised): from 45 s (16 atoms, 192 k-points) to 5.1 min (32 atoms, 96 k-points) on 16 vCPUs, summing to 3.6 h.", "PBEsol+U single point, 4 runs (16 atoms, spin-polarised): from 13 s (25 k-points, light settings) to 37 s (30 k-points) on 4 vCPUs, summing to 81 s.", "PBEsol+U single point, 2 runs (16 atoms, spin-polarised): 12 s (144 k-points) and 18 s (192 k-points) on 16 vCPUs (AMD EPYC).", "PBEsol+U search for the lowest filling of the orbitals, 2 runs (16 atoms, 15 k-points, spin-polarised, light settings): 19 to 23 s each on 4 vCPUs.", "PBEsol+U relaxation (16 atoms, 64 k-points, spin-polarised, 5 steps): 17 s on 16 vCPUs (AMD EPYC).", "PBEsol+U single point with band energies, 2 runs (16 atoms, 144 k-points, spin-polarised): 23 s (bands at 21 k-points) and 38 s (bands at 142 k-points) on 16 vCPUs.", "PBEsol+U DFPT permittivity and Born charges with their ground state (16 atoms, 144 k-points, spin-polarised): 12 min on 32 vCPUs (AMD EPYC).", "phonopy, phonon spectrum and thermal properties from given force constants (8 atoms): 4 s on 4 vCPUs (AMD EPYC).", "phonopy, phonon density of states from given force constants (8 atoms): 3 s on 4 vCPUs (AMD EPYC).", "phonopy, phonon dispersion from given force constants (8 atoms): 2 s on 4 vCPUs (AMD EPYC).", "Together these used 65 vCPU-hours."]}}